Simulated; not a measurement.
{"formula": "ZnBr2", "space_group": "I4_1/acd", "property": "point defect", "of": {"defect": "Mg on Zn's site"}, "method": {"name": "HSE06 supercell at one k-point, with the atoms held where r²SCAN+rVV10 left them after a search in PBEsol, and corrected for its size", "program": "VASP 6.6.1, with our DFT code for the band gap and the permittivities, and pydefect 0.10.1 for the correction"}, "notes": ["Charges from +2 to −2 were calculated, in a supercell of 48 atoms whose images lie 11.2 Å apart. There, at one mean-value k-point, away from Γ, VASP relaxed 16 defect structures with PBEsol, and then, with r²SCAN+rVV10, the best at each charge that the defect held. A relaxation stops, often at its first step in the second functional, once it is predicted to gain under 4 meV more in the first or 8 meV in the second, and that gain is counted. One that runs out of steps may have up to 50 meV left. The size correction (after Kumagai and Oba) uses a static permittivity of 4.9 to 5.4 by axis.", "An electron that might trap itself beside it wasn't sought.", "The remaining notes are on the crystal's structure and ground state.", "The gap of a halide in r²SCAN+rVV10 is typically 25 to 35% too narrow, by our tests."], "caution": "Some of these results are doubtful; see the notes after them.", "structure": {"origin_choice": 2, "cell": {"a": 11.204, "c": 21.837}, "sites": [["Zn", "32g", 0.1159, 0.1244, 0.3128], ["Br", "16d", 0, 0.25, 0.0042], ["Br", "16e", 0.2429, 0, 0.25], ["Br", "32g", 0.0082, -0.0015, 0.8755]], "relaxed_in": "r²SCAN+rVV10", "starting_structure": "a measured one from the Crystallography Open Database"}, "values": {"stable_charges": null, "transition_levels": null}, "ground_state": {"method": "r²SCAN+rVV10", "program": "our DFT code", "energy_above_hull_meV_per_atom": 0, "magnetic_order": "none"}, "notes_on_the_results": {"notes": ["VASP then ran HSE06 on four of the defect's structures and on the perfect cell, with the atoms held. Those are the states that were stable in r²SCAN or might become so, and the hybrid hasn't tested any other charge. The valence-band top is the perfect cell's highest level, moved by r²SCAN's step from its k-point to the true top, and the gap of 4.5 eV is HSE06's by our DFT code.", "Its levels in HSE06 aren't settled, since the study in r²SCAN, with self-interaction taken out, traps a hole on it, and the hybrid binds it less than that study does, and by under 0.6 eV if at all, on a structure from that study.", "Counting from the valence-band top, the study from r²SCAN+rVV10's energies, in the same gap, has (+1/0) at 0.36 eV; (0/−2) at 4.50 eV. That study's energy at a charge of +1 isn't plain r²SCAN's, whose self-interaction tends to spread a carrier. The trapped hole's energy is taken from its orbital, as calculated in the same structure without that carrier. Not all of that study's levels are settled.", "These further numbers aren't settled. By HSE06's own states, at +1, 0, −1 and −2, (+1/0) lies 0.25 eV inside the valence band, and the charge is 0 throughout the gap.", "Another form of this crystal is 1 meV per atom lower, so this one may be unstable to a distortion that this supercell can't hold."], "on_the_method": {"known_error": "This sort of defect wasn't checked systematically, but donors' levels deeper than 0.1 eV were 0.3 eV from measured ones on average, and anion vacancies' 0.5 eV."}}, "run_times": {"this_property": ["Our DFT code, r²SCAN single point (48 atoms, 2×2×2 k-mesh): 24 s on 4 vCPUs (AMD EPYC).", "Our DFT code, r²SCAN single point (48 atoms, 32 k-points): 14 s on 16 vCPUs (AMD EPYC).", "Our DFT code, r²SCAN single point with band energies, 3 runs (48 atoms): from 7 s (2×2×2 k-mesh, bands at 3 k-points) to 24 s (2×2×2 k-mesh, bands at 20 k-points) on 16 vCPUs (AMD EPYC), summing to 40 s.", "Our DFT code, HSE06 single point (48 atoms, 9 k-points): 2.9 min on 32 vCPUs (Intel Xeon).", "Our DFT code, r²SCAN DFPT Γ-point phonons, permittivity and Born charges with their ground state (48 atoms, 2×2×2 k-mesh, further k-points of its own for the field's response): 82 s on 16 vCPUs (AMD EPYC).", "pydefect, finite-size charge corrections, 23 runs: 2 to 3 s each on 4 vCPUs, summing to 50 s.", "Its runs, timed or not, include those on the perfect crystal, and the semilocal search for the defect's structures."]}}